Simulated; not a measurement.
{"formula": "PdGaSb", "space_group": "P4_2/mmc", "property": "Bader charges", "method": {"name": "r²SCAN, with Bader's analysis of the density", "program": "our DFT code", "known_error": "In our tests on over 100 crystals, our DFT code's and VASP's mean charges of an element differed by 0.01 e in the median, and by about 0.3 e at most, in perchlorates, where our DFT code's match a calculation with all the electrons."}, "notes": ["A Bader charge is not an oxidation state: in a salt it's usually smaller, and in an alloy it also counts how the atoms share the space.", "Our own script averages the atoms' charges, and gives any maximum of the density on a bond between two like atoms of a non-metal or metalloid to those atoms.", "Electrons between the atoms, as in an electride, count as an atom's unless the density has a maximum there.", "The values leave out spin–orbit coupling."], "values": {"mean_charges_e": {"Pd": -0.67, "Ga": 0.42, "Sb": 0.25}, "mean_basin_volumes_Å3": {"Pd": 20.1, "Ga": 17.7, "Sb": 24.3}}, "structure": {"cell": {"a": 4.383, "c": 6.464}, "sites": [["Pd", "2c", 0, 0.5, 0], ["Ga", "2e", 0, 0, 0.25], ["Sb", "2f", 0.5, 0.5, 0.25]], "relaxed_in": "r²SCAN", "starting_structure": "a calculated one from the Alexandria database"}, "ground_state": {"method": "r²SCAN", "program": "our DFT code", "energy_above_hull_meV_per_atom": 144, "magnetic_order": "none"}, "run_times": {"this_property": ["Our DFT code, r²SCAN single point with Bader charges (6 atoms, 720 k-points): 21 s on 4 vCPUs (Intel Xeon)."]}}